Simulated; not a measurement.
{"formula": "SbO(PO4)", "space_group": "P2_12_12_1", "property": "Bader charges", "method": {"name": "r²SCAN, with Bader's analysis of the density", "program": "our DFT code", "known_error": "In our tests on over 100 crystals, our DFT code's and VASP's mean charges of an element differed by 0.01 e in the median, and by about 0.3 e at most, in perchlorates, where our DFT code's match a calculation with all the electrons."}, "notes": ["Sites are numbered by element in the order of the structure's list, and are given only where an element's atoms differ by 0.05 e or more.", "A Bader charge is not an oxidation state: in a salt it's usually smaller, and in an alloy it also counts how the atoms share the space.", "Our own script averages the atoms' charges, and gives any maximum of the density on a bond between two like atoms of a non-metal or metalloid to those atoms.", "The values leave out spin–orbit coupling.", "The remaining notes are on the crystal's structure and ground state.", "The gap in r²SCAN is typically 20 to 30% too narrow, by our tests."], "caution": "The crystal's structure or ground state is in some doubt; see the notes after the results.", "structure": {"cell": {"a": 4.829, "b": 8.578, "c": 8.983}, "sites": [["Sb", "4a", 0.1195, 0.1479, 0.3976], ["P", "4a", 0.1084, 0.5337, 0.7854], ["O", "4a", 0.0511, 0.5044, 0.9523], ["O", "4a", 0.0837, 0.8261, 0.0368], ["O", "4a", 0.1607, 0.0201, 0.806], ["O", "4a", 0.1791, 0.5914, 0.2428], ["O", "4a", 0.2114, 0.7005, 0.7527]], "relaxed_in": "r²SCAN", "starting_structure": "a guess, made by putting other elements into another crystal's structure, and relaxing or resizing it with learned potentials"}, "values": {"mean_charges_e": {"Sb": 3.24, "P": 3.9, "O": -1.43}, "charges_of_unlike_sites_e": {"O1": -1.47, "O2": -1.27, "O3": -1.46, "O4": -1.47, "O5": -1.47}, "mean_basin_volumes_Å3": {"Sb": 8.5, "P": 2.7, "O": 15.0}}, "ground_state": {"method": "r²SCAN", "program": "our DFT code", "energy_above_hull_meV_per_atom": 13, "magnetic_order": "none"}, "notes_on_the_results": {"notes": ["The basins leave out 7% of the cell, where the density is under 0.001 electrons per bohr³.", "The remaining notes are on the crystal's structure and ground state.", "The crystal lies 13 meV per atom above another structure of this formula, a measured one (COD 1530584) in space group C2/c."]}, "run_times": {"this_property": ["Our DFT code, r²SCAN single point with Bader charges (28 atoms, 108 k-points): 20 s on 16 vCPUs (AMD EPYC)."]}}